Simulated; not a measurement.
{"material": "amorphous Ga₁O₁.₂₉N₀.₁₄ on GaAs", "family": "amorphous insulators on silicon, germanium and other cubic channels", "design": {"channel": "GaAs", "host": "Ga", "guest": null, "share": 0.2, "nitrogen": 0.1}, "what": "one periodic stack of amorphous Ga₁O₁.₂₉N₀.₁₄ and GaAs(001), with two interfaces", "formula": "Ga113As40N11O93", "method": "A stack is periodic, with two abrupt interfaces on GaAs(001), and has no native oxide, interlayer, hydrogen or fixed charge. Both of the channel's faces end in Ga. The insulator has just enough extra anions to take the electrons of the faces' cut bonds. The insulator was melted and quenched between the faces by the learned potential PET-MAD, with every mass set to 25 u, under restraints that keep the channel whole, its back bonds free of anions, the anions apart and the film unpolarised. Then r²SCAN relaxed it for up to about eight steps at one k-point, with the channel's inner planes held, and lined up the two sides by the potentials at their atoms. The insulator's edges are medians over 6 cells of the glass alone, which PET-MAD quenched and r²SCAN relaxed. They are from PBE0 with 1/ε∞ of exact exchange, in one snapshot of PET-MAD's zero-point and 300 K vibrations. The channel's edges are HSE06's at r²SCAN's lattice, with the valence edge raised as spin–orbit coupling raises r²SCAN's. The code is our DFT code, but for the channel's lattice and spin–orbit shift and the glass's ε∞, which are VASP's.", "check_against_measurements": {"summary": "This method failed its check, against internal photoemission from one group on 12 channels and photoemission from seven groups on silicon. Between channels, a change in the insulator's conduction edge over the channel's valence edge was 0.68 eV off (root mean square), where 0.5 was allowed and predicting no change gives 0.70. A change of insulator was 0.69 eV off for electrons, against 0.64, and 0.87 for holes, against 0.92. Without silica, both were about twice as far off as predicting no change. Against internal photoemission, the conduction edges of insulators other than silica lay 0.5 eV too low on silicon, on average, and 0.5 eV too high on germanium. Barriers for holes were 0.7 eV too high on average, and Al₂O₃'s and HfO₂'s on silicon 0.9 to 2.3 eV too high. Nine of the alloy channels weren't compared, SiGe among them. The channel's gap, which the barrier for electrons subtracts, is unchecked, as are the density, the permittivity and the bonds.", "properties": {}}, "caveats": ["The potential feels no long-range field, and it sets where the ions near the interface end up, and so the interface's dipole. Melting eight pairs again in r²SCAN moved their mean barriers by up to 0.7 eV, and the standard errors leave that out.", "A stack has a gap if r²SCAN gives it over 0.3 eV at its one k-point. The others are averaged in, and the mean is unsound if they are the majority.", "By our own rule, a cell is partly crystallised if its cations' strongest Bragg peak is over half a perfect crystal's. Glassy ones have 0.15 to 0.4 of it, and some lie between.", "The hybrid's gaps of these glasses can miss those of real films by about 2 eV either way. Silica's is 9.9 eV against a measured 8.9 (Afanas'ev and Stesmans, 2000)."], "this_stack": {"electron_barrier_ev": -0.062, "hole_barrier_ev": 3.123, "r2scan_gap_at_one_k_point_ev": 1.068}, "mean_of_all_stacks": {"electron_barrier_ev": -0.287, "hole_barrier_ev": 3.343, "percent_with_a_gap": 100.0}, "partly_crystallised": false, "strongest_bragg_peak_of_the_cations": 0.164, "mean_atom_of_the_channel_faces": {"bonds_to_insulator_anions": 1.938, "bonds_to_insulator_cations": 0.188, "bonds_along_the_face": 0.0, "share_with_under_four_bonds": 0.062}, "largest_force_left_ev_angstrom": 0.152, "quench_ps": 14.4, "structure_from_learned_potential": {"lattice_angstrom": [[11.336, 0.0, 0.0], [0.0, 11.336, 0.0], [0.0, 0.0, 33.409]], "sites_fractional": [["Ga", 0.0238, 0.9852, 0.4227], ["Ga", 0.2147, 0.218, 0.4204], ["Ga", 0.9937, 0.5085, 0.4238], ["Ga", 0.2947, 0.7985, 0.429], ["Ga", 0.5028, 0.0043, 0.4185], ["Ga", 0.7876, 0.262, 0.4239], ["Ga", 0.5272, 0.5108, 0.4228], ["Ga", 0.7357, 0.7138, 0.4407], ["As", 0.1211, 0.3777, 0.3808], ["As", 0.3757, 0.1325, 0.3801], ["As", 0.1439, 0.8689, 0.3783], ["As", 0.3778, 0.6287, 0.3878], ["As", 0.6367, 0.3697, 0.3819], ["As", 0.8896, 0.1171, 0.383], ["As", 0.6407, 0.8695, 0.3874], ["As", 0.8691, 0.6355, 0.3842], ["Ga", 0.0003, 0.2508, 0.3388], ["Ga", 0.2541, 0.0035, 0.3374], ["Ga", 0.0018, 0.7505, 0.3402], ["Ga", 0.2526, 0.5019, 0.3411], ["Ga", 0.5049, 0.2551, 0.339], ["Ga", 0.7544, 0.9978, 0.3416], ["Ga", 0.5053, 0.7525, 0.3427], ["Ga", 0.7532, 0.5042, 0.3402], ["As", 0.125, 0.125, 0.2969], ["As", 0.375, 0.375, 0.2969], ["As", 0.125, 0.625, 0.2969], ["As", 0.375, 0.875, 0.2969], ["As", 0.625, 0.125, 0.2969], ["As", 0.875, 0.375, 0.2969], ["As", 0.625, 0.625, 0.2969], ["As", 0.875, 0.875, 0.2969], ["Ga", 0.0, 0.0, 0.2545], ["Ga", 0.25, 0.25, 0.2545], ["Ga", 0.0, 0.5, 0.2545], ["Ga", 0.25, 0.75, 0.2545], ["Ga", 0.5, 0.0, 0.2545], ["Ga", 0.75, 0.25, 0.2545], ["Ga", 0.5, 0.5, 0.2545], ["Ga", 0.75, 0.75, 0.2545], ["As", 0.125, 0.375, 0.2121], ["As", 0.375, 0.125, 0.2121], ["As", 0.125, 0.875, 0.2121], ["As", 0.375, 0.625, 0.2121], ["As", 0.625, 0.375, 0.2121], ["As", 0.875, 0.125, 0.2121], ["As", 0.625, 0.875, 0.2121], ["As", 0.875, 0.625, 0.2121], ["Ga", 0.0, 0.25, 0.1697], ["Ga", 0.25, 0.0, 0.1697], ["Ga", 0.0, 0.75, 0.1697], ["Ga", 0.25, 0.5, 0.1697], ["Ga", 0.5, 0.25, 0.1697], ["Ga", 0.75, 0.0, 0.1697], ["Ga", 0.5, 0.75, 0.1697], ["Ga", 0.75, 0.5, 0.1697], ["As", 0.125, 0.125, 0.1272], ["As", 0.375, 0.375, 0.1272], ["As", 0.125, 0.625, 0.1272], ["As", 0.375, 0.875, 0.1272], ["As", 0.625, 0.125, 0.1272], ["As", 0.875, 0.375, 0.1272], ["As", 0.625, 0.625, 0.1272], ["As", 0.875, 0.875, 0.1272], ["Ga", 0.0049, 0.0065, 0.0821], ["Ga", 0.2501, 0.2497, 0.0812], ["Ga", 0.9999, 0.503, 0.084], ["Ga", 0.2455, 0.7524, 0.0837], ["Ga", 0.5009, 0.0014, 0.0855], ["Ga", 0.7511, 0.2491, 0.0859], ["Ga", 0.4901, 0.4992, 0.0838], ["Ga", 0.7533, 0.7492, 0.0864], ["As", 0.1075, 0.3697, 0.0379], ["As", 0.3914, 0.1229, 0.0377], ["As", 0.1449, 0.8912, 0.0377], ["As", 0.3601, 0.6228, 0.039], ["As", 0.6251, 0.375, 0.0457], ["As", 0.8737, 0.1333, 0.0401], ["As", 0.6235, 0.8689, 0.0467], ["As", 0.8834, 0.6399, 0.0422], ["Ga", 0.94, 0.2941, 0.9921], ["Ga", 0.322, 0.9682, 0.991], ["Ga", 0.9863, 0.7994, 0.001], ["Ga", 0.1958, 0.526, 0.9982], ["Ga", 0.5544, 0.2201, 0.9995], ["Ga", 0.7522, 0.9877, 0.005], ["Ga", 0.5144, 0.7342, 0.003], ["Ga", 0.7273, 0.527, 0.0077], ["O", 0.9822, 0.1014, 0.8778], ["Ga", 0.5306, 0.9249, 0.7738], ["Ga", 0.5608, 0.3158, 0.5892], ["O", 0.9458, 0.9909, 0.7648], ["Ga", 0.5162, 0.6974, 0.5622], ["Ga", 0.598, 0.0249, 0.5918], ["O", 0.7649, 0.4611, 0.5118], ["O", 0.777, 0.7408, 0.4961], ["O", 0.1185, 0.1635, 0.7902], ["Ga", 0.6004, 0.4342, 0.5066], ["O", 0.2002, 0.8349, 0.4737], ["O", 0.6179, 0.2168, 0.692], ["O", 0.7034, 0.7343, 0.5756], ["N", 0.6152, 0.6213, 0.9804], ["Ga", 0.121, 0.5897, 0.7686], ["Ga", 0.791, 0.6497, 0.7931], ["O", 0.8275, 0.3353, 0.8376], ["O", 0.1264, 0.6753, 0.8707], ["O", 0.5867, 0.561, 0.5416], ["Ga", 0.9827, 0.3994, 0.8186], ["Ga", 0.4895, 0.1567, 0.6641], ["O", 0.8262, 0.659, 0.9277], ["Ga", 0.2026, 0.9925, 0.4936], ["Ga", 0.0149, 0.3652, 0.7177], ["O", 0.4113, 0.6445, 0.8211], ["O", 0.0888, 0.7466, 0.5359], ["O", 0.9046, 0.3798, 0.4414], ["O", 0.7846, 0.1652, 0.7712], ["O", 0.9357, 0.747, 0.7113], ["Ga", 0.5383, 0.3602, 0.7117], ["O", 0.9624, 0.8815, 0.4589], ["Ga", 0.6406, 0.1345, 0.9235], ["O", 0.5725, 0.2774, 0.9469], ["Ga", 0.9669, 0.1614, 0.7623], ["O", 0.5869, 0.858, 0.8249], ["Ga", 0.15, 0.2511, 0.5144], ["O", 0.6485, 0.088, 0.978], ["Ga", 0.7208, 0.8649, 0.5333], ["N", 0.6679, 0.9747, 0.7385], ["O", 0.5058, 0.6614, 0.6184], ["Ga", 0.1367, 0.0843, 0.5838], ["O", 0.518, 0.7505, 0.7463], ["O", 0.5447, 0.071, 0.4678], ["O", 0.2923, 0.057, 0.9477], ["O", 0.8149, 0.593, 0.6524], ["Ga", 1.0, 0.4729, 0.5642], ["N", 0.5578, 0.7425, 0.8976], ["Ga", 0.5479, 0.6941, 0.8416], ["Ga", 0.0603, 0.7909, 0.8433], ["Ga", 0.8768, 0.8147, 0.9257], ["O", 0.3518, 0.881, 0.8816], ["O", 0.416, 0.893, 0.448], ["O", 0.7532, 0.9368, 0.907], ["O", 0.7159, 0.9936, 0.6288], ["O", 0.3478, 0.8076, 0.6689], ["O", 0.2395, 0.9706, 0.6065], ["O", 0.1285, 0.9356, 0.8324], ["Ga", 0.2183, 0.6404, 0.5444], ["O", 0.5909, 0.2365, 0.8432], ["O", 0.6819, 0.6063, 0.8308], ["Ga", 0.0504, 0.7589, 0.478], ["O", 0.3475, 0.9738, 0.525], ["O", 0.2962, 0.3239, 0.5326], ["O", 0.5464, 0.5165, 0.6924], ["Ga", 0.9528, 0.2691, 0.8959], ["Ga", 0.6505, 0.1502, 0.5046], ["Ga", 0.1592, 0.5233, 0.6401], ["O", 0.4765, 0.4207, 0.4692], ["N", 0.9219, 0.8058, 0.6211], ["O", 0.5323, 0.0373, 0.8982], ["O", 0.2928, 0.6666, 0.9394], ["Ga", 0.322, 0.4233, 0.4889], ["Ga", 0.2697, 0.6801, 0.6887], ["O", 0.4043, 0.2931, 0.6816], ["O", 0.5733, 0.3098, 0.7612], ["N", 0.8239, 0.4211, 0.9744], ["Ga", 0.401, 0.7684, 0.9199], ["N", 0.6545, 0.7846, 0.6708], ["O", 0.7506, 0.6059, 0.74], ["O", 0.2843, 0.0908, 0.8549], ["O", 0.0119, 0.3559, 0.524], ["Ga", 0.3414, 0.8931, 0.5731], ["Ga", 0.8694, 0.3448, 0.4948], ["O", 0.0406, 0.6054, 0.4641], ["N", 0.1253, 0.0944, 0.5284], ["O", 0.5544, 0.8021, 0.5205], ["O", 0.1233, 0.9165, 0.6827], ["Ga", 0.8692, 0.9925, 0.8703], ["O", 0.4226, 0.4058, 0.6023], ["Ga", 0.3808, 0.718, 0.7754], ["Ga", 0.4803, 0.2382, 0.8043], ["Ga", 0.7848, 0.4868, 0.8582], ["Ga", 0.0171, 0.7989, 0.6667], ["Ga", 0.2776, 0.9708, 0.664], ["O", 0.4274, 0.8475, 0.9711], ["O", 0.8714, 0.4112, 0.6901], ["Ga", 0.8016, 0.4316, 0.6405], ["O", 0.995, 0.1903, 0.7077], ["O", 0.7642, 0.0394, 0.8322], ["O", 0.8884, 0.968, 0.6778], ["Ga", 0.785, 0.9758, 0.7803], ["O", 0.5269, 0.1659, 0.6094], ["O", 0.6735, 0.4857, 0.9008], ["O", 0.345, 0.3118, 0.8063], ["Ga", 0.6562, 0.6344, 0.9272], ["O", 0.9149, 0.443, 0.8942], ["Ga", 0.7139, 0.3603, 0.934], ["Ga", 0.7649, 0.7315, 0.6285], ["O", 0.171, 0.252, 0.5947], ["O", 0.3129, 0.5406, 0.662], ["Ga", 0.6108, 0.9008, 0.8794], ["Ga", 0.2889, 0.9344, 0.8317], ["O", 0.7732, 0.2222, 0.9088], ["O", 0.6522, 0.405, 0.6226], ["O", 0.5089, 0.0922, 0.7771], ["O", 0.8573, 0.886, 0.9787], ["Ga", 0.2709, 0.3785, 0.5822], ["O", 0.9027, 0.6045, 0.5594], ["Ga", 0.0288, 0.2674, 0.6238], ["Ga", 0.9239, 0.5219, 0.9415], ["N", 0.16, 0.5138, 0.5827], ["Ga", 0.7301, 0.9341, 0.6873], ["O", 0.2069, 0.1227, 0.6735], ["Ga", 0.0352, 0.0614, 0.6772], ["Ga", 0.6197, 0.6672, 0.7132], ["Ga", 0.7509, 0.6136, 0.5334], ["Ga", 0.9551, 0.7668, 0.5671], ["O", 0.8273, 0.8075, 0.7876], ["O", 0.0663, 0.7358, 0.7884], ["O", 0.1335, 0.4635, 0.802], ["O", 0.6353, 0.5925, 0.4515], ["O", 0.3425, 0.7326, 0.564], ["Ga", 0.8821, 0.5803, 0.7058], ["O", 0.489, 0.8987, 0.5997], ["O", 0.2836, 0.5714, 0.5011], ["O", 0.3658, 0.8833, 0.7861], ["Ga", 0.9666, 0.829, 0.7579], ["N", 0.0011, 0.0988, 0.6195], ["O", 0.9237, 0.3811, 0.6046], ["O", 0.0116, 0.2614, 0.9463], ["Ga", 0.6371, 0.1487, 0.7435], ["O", 0.8702, 0.9066, 0.5546], ["O", 0.1245, 0.6696, 0.6616], ["N", 0.6338, 0.015, 0.5374], ["O", 0.5846, 0.2909, 0.5354], ["O", 0.2161, 0.3121, 0.4657], ["Ga", 0.117, 0.1259, 0.8449], ["O", 0.0285, 0.5342, 0.7268], ["O", 0.065, 0.2924, 0.8542], ["O", 0.2609, 0.6556, 0.7433], ["Ga", 0.4928, 0.9426, 0.501], ["Ga", 0.2429, 0.272, 0.6887], ["O", 0.9256, 0.8397, 0.8709], ["O", 0.8965, 0.5488, 0.8188], ["Ga", 0.1413, 0.6799, 0.9234], ["Ga", 0.4684, 0.5186, 0.6412], ["O", 0.1523, 0.0789, 0.4449], ["O", 0.1845, 0.3427, 0.7324], ["N", 0.7693, 0.2243, 0.478], ["Ga", 0.7358, 0.21, 0.824], ["O", 0.4365, 0.0099, 0.6726], ["Ga", 0.5001, 0.8116, 0.6475], ["O", 0.115, 0.3701, 0.6602], ["O", 0.0322, 0.7849, 0.9471], ["Ga", 0.363, 0.0391, 0.9011], ["Ga", 0.2012, 0.3138, 0.7871], ["O", 0.9594, 0.3267, 0.7688], ["Ga", 0.8784, 0.9744, 0.6141], ["O", 0.0834, 0.5554, 0.9578]]}, "structure_after_r2scan": {"lattice_angstrom": [[11.336, 0.0, 0.0], [0.0, 11.336, 0.0], [0.0, 0.0, 33.409]], "sites_fractional": [["Ga", 0.0152, 0.9842, 0.4219], ["Ga", 0.2078, 0.2167, 0.4196], ["Ga", 0.9874, 0.5056, 0.424], ["Ga", 0.2834, 0.7976, 0.4284], ["Ga", 0.4937, 0.0025, 0.4177], ["Ga", 0.7787, 0.2622, 0.4233], ["Ga", 0.5186, 0.5103, 0.4224], ["Ga", 0.7257, 0.7152, 0.4396], ["As", 0.1171, 0.3779, 0.3808], ["As", 0.3707, 0.1333, 0.38], ["As", 0.1379, 0.869, 0.3777], ["As", 0.3714, 0.629, 0.3878], ["As", 0.6309, 0.37, 0.382], ["As", 0.8838, 0.1177, 0.3831], ["As", 0.635, 0.8696, 0.3878], ["As", 0.8641, 0.6344, 0.3845], ["Ga", 0.9981, 0.2492, 0.3387], ["Ga", 0.2523, 0.0025, 0.3373], ["Ga", 0.998, 0.7475, 0.34], ["Ga", 0.2509, 0.5009, 0.3409], ["Ga", 0.5027, 0.2536, 0.3387], ["Ga", 0.7515, 0.9965, 0.3412], ["Ga", 0.5023, 0.7507, 0.3425], ["Ga", 0.7508, 0.5022, 0.3401], ["As", 0.125, 0.125, 0.2969], ["As", 0.375, 0.375, 0.2969], ["As", 0.125, 0.625, 0.2969], ["As", 0.375, 0.875, 0.2969], ["As", 0.625, 0.125, 0.2969], ["As", 0.875, 0.375, 0.2969], ["As", 0.625, 0.625, 0.2969], ["As", 0.875, 0.875, 0.2969], ["Ga", 0.0, 0.0, 0.2545], ["Ga", 0.25, 0.25, 0.2545], ["Ga", 0.0, 0.5, 0.2545], ["Ga", 0.25, 0.75, 0.2545], ["Ga", 0.5, 0.0, 0.2545], ["Ga", 0.75, 0.25, 0.2545], ["Ga", 0.5, 0.5, 0.2545], ["Ga", 0.75, 0.75, 0.2545], ["As", 0.125, 0.375, 0.2121], ["As", 0.375, 0.125, 0.2121], ["As", 0.125, 0.875, 0.2121], ["As", 0.375, 0.625, 0.2121], ["As", 0.625, 0.375, 0.2121], ["As", 0.875, 0.125, 0.2121], ["As", 0.625, 0.875, 0.2121], ["As", 0.875, 0.625, 0.2121], ["Ga", 0.0, 0.25, 0.1697], ["Ga", 0.25, 0.0, 0.1697], ["Ga", 0.0, 0.75, 0.1697], ["Ga", 0.25, 0.5, 0.1697], ["Ga", 0.5, 0.25, 0.1697], ["Ga", 0.75, 0.0, 0.1697], ["Ga", 0.5, 0.75, 0.1697], ["Ga", 0.75, 0.5, 0.1697], ["As", 0.125, 0.125, 0.1272], ["As", 0.375, 0.375, 0.1272], ["As", 0.125, 0.625, 0.1272], ["As", 0.375, 0.875, 0.1272], ["As", 0.625, 0.125, 0.1272], ["As", 0.875, 0.375, 0.1272], ["As", 0.625, 0.625, 0.1272], ["As", 0.875, 0.875, 0.1272], ["Ga", 0.0034, 0.0073, 0.0827], ["Ga", 0.2498, 0.2482, 0.0815], ["Ga", 0.9984, 0.5036, 0.0843], ["Ga", 0.2447, 0.7522, 0.0837], ["Ga", 0.5003, 0.0017, 0.0853], ["Ga", 0.7498, 0.2494, 0.0856], ["Ga", 0.4882, 0.5, 0.0836], ["Ga", 0.7521, 0.7494, 0.0863], ["As", 0.1001, 0.363, 0.0388], ["As", 0.3889, 0.1224, 0.0375], ["As", 0.1424, 0.893, 0.0387], ["As", 0.3539, 0.6187, 0.0385], ["As", 0.6222, 0.3747, 0.0453], ["As", 0.8708, 0.1296, 0.0397], ["As", 0.6198, 0.8663, 0.0462], ["As", 0.8803, 0.6383, 0.0418], ["Ga", 0.9311, 0.2929, 0.9926], ["Ga", 0.3123, 0.9678, 0.9918], ["Ga", 0.9849, 0.7978, 0.0028], ["Ga", 0.1866, 0.5168, 0.9987], ["Ga", 0.552, 0.2168, 0.9993], ["Ga", 0.7491, 0.9828, 0.0045], ["Ga", 0.5073, 0.7325, 0.0032], ["Ga", 0.7232, 0.5269, 0.0068], ["O", 0.9713, 0.0923, 0.8816], ["Ga", 0.5084, 0.9225, 0.7729], ["Ga", 0.5395, 0.3145, 0.5883], ["O", 0.9255, 0.9864, 0.7623], ["Ga", 0.4943, 0.6929, 0.5604], ["Ga", 0.577, 0.0237, 0.591], ["O", 0.7497, 0.4599, 0.5116], ["O", 0.7606, 0.742, 0.4961], ["O", 0.096, 0.1549, 0.7893], ["Ga", 0.5869, 0.4305, 0.506], ["O", 0.1892, 0.8332, 0.4738], ["O", 0.5938, 0.2134, 0.6907], ["O", 0.6842, 0.7326, 0.5749], ["N", 0.6109, 0.6232, 0.9801], ["Ga", 0.0981, 0.5848, 0.7691], ["Ga", 0.7699, 0.6473, 0.7923], ["O", 0.7975, 0.3405, 0.8327], ["O", 0.0952, 0.6692, 0.8721], ["O", 0.5687, 0.5584, 0.5407], ["Ga", 0.9576, 0.3956, 0.8181], ["Ga", 0.4647, 0.1557, 0.6627], ["O", 0.8231, 0.6506, 0.9274], ["Ga", 0.1893, 0.9922, 0.4925], ["Ga", 0.9913, 0.362, 0.717], ["O", 0.3934, 0.6468, 0.8219], ["O", 0.0717, 0.746, 0.536], ["O", 0.8954, 0.3782, 0.4414], ["O", 0.7619, 0.1615, 0.7687], ["O", 0.9144, 0.7448, 0.7111], ["Ga", 0.516, 0.3575, 0.7103], ["O", 0.9524, 0.8806, 0.4581], ["Ga", 0.6375, 0.1208, 0.9234], ["O", 0.5668, 0.2703, 0.9465], ["Ga", 0.9458, 0.1562, 0.7609], ["O", 0.5675, 0.8616, 0.8244], ["Ga", 0.1345, 0.2495, 0.5131], ["O", 0.645, 0.0854, 0.979], ["Ga", 0.7018, 0.8633, 0.533], ["N", 0.6475, 0.9697, 0.7379], ["O", 0.4843, 0.6589, 0.6172], ["Ga", 0.1168, 0.0831, 0.5826], ["O", 0.4953, 0.7475, 0.7454], ["O", 0.532, 0.0695, 0.4674], ["O", 0.2718, 0.0528, 0.9487], ["O", 0.7952, 0.5911, 0.6515], ["Ga", 0.9812, 0.4724, 0.5635], ["N", 0.5489, 0.7459, 0.8973], ["Ga", 0.531, 0.6972, 0.8419], ["Ga", 0.0344, 0.7863, 0.8441], ["Ga", 0.8876, 0.7992, 0.9278], ["O", 0.3345, 0.8783, 0.8821], ["O", 0.4037, 0.8935, 0.4472], ["O", 0.7196, 0.9693, 0.907], ["O", 0.695, 0.9915, 0.628], ["O", 0.3271, 0.8047, 0.6689], ["O", 0.2182, 0.9677, 0.6054], ["O", 0.1064, 0.928, 0.8328], ["Ga", 0.1993, 0.6383, 0.5441], ["O", 0.5691, 0.2243, 0.8408], ["O", 0.661, 0.6052, 0.83], ["Ga", 0.0394, 0.7578, 0.4772], ["O", 0.3324, 0.9747, 0.5246], ["O", 0.2794, 0.3212, 0.5326], ["O", 0.5243, 0.5146, 0.6916], ["Ga", 0.9382, 0.2614, 0.8969], ["Ga", 0.6362, 0.1479, 0.5037], ["Ga", 0.1379, 0.5223, 0.6398], ["O", 0.4637, 0.4203, 0.4686], ["N", 0.9013, 0.8032, 0.6205], ["O", 0.5065, 0.041, 0.8993], ["O", 0.2898, 0.658, 0.9368], ["Ga", 0.3093, 0.4201, 0.4887], ["Ga", 0.2484, 0.6779, 0.689], ["O", 0.3807, 0.2919, 0.6808], ["O", 0.5492, 0.3066, 0.7599], ["N", 0.8154, 0.4173, 0.9734], ["Ga", 0.3926, 0.7694, 0.9207], ["N", 0.6331, 0.7816, 0.6697], ["O", 0.7284, 0.6057, 0.7392], ["O", 0.2605, 0.0848, 0.855], ["O", 0.9966, 0.3544, 0.5241], ["Ga", 0.3227, 0.8926, 0.572], ["Ga", 0.8551, 0.3445, 0.4943], ["O", 0.0309, 0.6032, 0.465], ["N", 0.1094, 0.093, 0.5273], ["O", 0.5349, 0.8013, 0.5204], ["O", 0.1012, 0.915, 0.6815], ["Ga", 0.8474, 0.9967, 0.8732], ["O", 0.4017, 0.4043, 0.6019], ["Ga", 0.3597, 0.7153, 0.7755], ["Ga", 0.4575, 0.2337, 0.8025], ["Ga", 0.765, 0.486, 0.8573], ["Ga", 0.9948, 0.7969, 0.6663], ["Ga", 0.2546, 0.9687, 0.6629], ["O", 0.4169, 0.846, 0.9715], ["O", 0.8483, 0.4092, 0.6897], ["Ga", 0.7803, 0.43, 0.6398], ["O", 0.9711, 0.1875, 0.7065], ["O", 0.7584, 0.0419, 0.8304], ["O", 0.8672, 0.9649, 0.6766], ["Ga", 0.7659, 0.9727, 0.7793], ["O", 0.5053, 0.1645, 0.6085], ["O", 0.6605, 0.4854, 0.9012], ["O", 0.3202, 0.3034, 0.8052], ["Ga", 0.6494, 0.636, 0.9268], ["O", 0.9, 0.4363, 0.8911], ["Ga", 0.7023, 0.3571, 0.9337], ["Ga", 0.7444, 0.7293, 0.6275], ["O", 0.1507, 0.2507, 0.5944], ["O", 0.2914, 0.5391, 0.6617], ["Ga", 0.5859, 0.9082, 0.879], ["Ga", 0.268, 0.9279, 0.8327], ["O", 0.765, 0.2226, 0.9072], ["O", 0.6309, 0.4014, 0.6225], ["O", 0.4842, 0.0882, 0.7743], ["O", 0.8542, 0.8804, 0.9765], ["Ga", 0.2498, 0.3777, 0.5815], ["O", 0.8847, 0.604, 0.5588], ["Ga", 0.0074, 0.2658, 0.6224], ["Ga", 0.9187, 0.5092, 0.9394], ["N", 0.14, 0.5128, 0.5826], ["Ga", 0.709, 0.931, 0.6863], ["O", 0.1836, 0.1214, 0.6722], ["Ga", 0.0123, 0.0595, 0.6757], ["Ga", 0.5976, 0.6656, 0.7121], ["Ga", 0.7328, 0.6133, 0.5323], ["Ga", 0.9362, 0.7657, 0.5664], ["O", 0.8089, 0.8052, 0.7882], ["O", 0.0448, 0.7311, 0.7891], ["O", 0.1106, 0.4576, 0.802], ["O", 0.6273, 0.5926, 0.4505], ["O", 0.3229, 0.7317, 0.5634], ["Ga", 0.86, 0.5782, 0.7052], ["O", 0.468, 0.8986, 0.5995], ["O", 0.272, 0.5671, 0.5029], ["O", 0.3441, 0.8797, 0.7866], ["Ga", 0.9474, 0.8249, 0.7579], ["N", 0.98, 0.0969, 0.6183], ["O", 0.9027, 0.3806, 0.6039], ["O", 0.0038, 0.269, 0.9462], ["Ga", 0.6138, 0.1444, 0.7419], ["O", 0.8514, 0.9062, 0.5547], ["O", 0.1027, 0.6672, 0.6623], ["N", 0.6174, 0.0137, 0.5371], ["O", 0.5688, 0.2886, 0.5351], ["O", 0.2027, 0.3111, 0.4652], ["Ga", 0.095, 0.1168, 0.8442], ["O", 0.0041, 0.5307, 0.7275], ["O", 0.0376, 0.2822, 0.8519], ["O", 0.2387, 0.6521, 0.7438], ["Ga", 0.4761, 0.9416, 0.4998], ["Ga", 0.2192, 0.2705, 0.6877], ["O", 0.9013, 0.8416, 0.8741], ["O", 0.8773, 0.5494, 0.8177], ["Ga", 0.1375, 0.6685, 0.9233], ["Ga", 0.4461, 0.5173, 0.6405], ["O", 0.1449, 0.0778, 0.4442], ["O", 0.1605, 0.3378, 0.7318], ["N", 0.7541, 0.2247, 0.4775], ["Ga", 0.7149, 0.2086, 0.8216], ["O", 0.4115, 0.0101, 0.6722], ["Ga", 0.4786, 0.808, 0.6463], ["O", 0.092, 0.3691, 0.6596], ["O", 0.0387, 0.7792, 0.9494], ["Ga", 0.3412, 0.0389, 0.9017], ["Ga", 0.1755, 0.3072, 0.7865], ["O", 0.9395, 0.3206, 0.7683], ["Ga", 0.8575, 0.9721, 0.6129], ["O", 0.0766, 0.5452, 0.957]]}, "definitions": "The barrier for holes is the channel's valence edge less the insulator's, and that for electrons is the insulator's conduction edge less the channel's. By our own rule, the glass's valence edge passes over one filled level for every 20 anions, which in oxides usually puts it 0.2 to 0.7 eV under the highest, and with nitrogen can put it further. Its conduction edge passes over up to as many empty levels that are spread over fewer than ten atoms.", "run_times": ["r²SCAN and HSE06 on the channel's crystal in our DFT code (8 atoms): 46 s on 16 vCPUs (Intel Xeon).", "melt, quench and vibrations of the glass with PET-MAD, 6 runs (124 atoms): 2,705 to 3,780 s each on 4 vCPUs (AMD EPYC).", "r²SCAN relaxation of the glass in our DFT code, 6 runs (124 atoms): 162 to 2,187 s each on 16 vCPUs (AMD EPYC, Intel Xeon).", "levels of the glass in our DFT code, once with HSE06 and twice with dielectric-dependent PBE0, 6 runs (124 atoms): 413 to 1,172 s each on 16 vCPUs (AMD EPYC, Intel Xeon).", "melt and quench of the insulator on the channel with PET-MAD, 10 runs (257 atoms): 794 to 1,648 s each on 16 vCPUs (AMD EPYC, Intel Xeon).", "r²SCAN relaxation of the stack in our DFT code, 10 runs (257 atoms): 194 to 905 s each on 16 vCPUs (AMD EPYC, Intel Xeon)."]}